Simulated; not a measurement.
{"formula": "Ba2Pt3CuGe4", "space_group": "P-4m2", "property": "Bader charges", "method": {"name": "r²SCAN, with Bader's analysis of the density", "program": "our DFT code", "known_error": "In our tests on over 100 crystals, our DFT code's and VASP's mean charges of an element differed by 0.01 e in the median, and by about 0.3 e at most, in perchlorates, where our DFT code's match a calculation with all the electrons."}, "notes": ["Sites are numbered by element in the order of the structure's list, and are given only where an element's atoms differ by 0.05 e or more.", "A Bader charge is not an oxidation state: in a salt it's usually smaller, and in an alloy it also counts how the atoms share the space.", "Our own script averages the atoms' charges, and gives any maximum of the density on a bond between two like atoms of a non-metal or metalloid to those atoms.", "Electrons between the atoms, as in an electride, count as an atom's unless the density has a maximum there.", "The values leave out spin–orbit coupling."], "structure": {"cell": {"a": 4.526, "c": 10.101}, "sites": [["Ba", "2g", 0, 0.5, 0.2499], ["Pt", "1a", 0, 0, 0], ["Pt", "2g", 0, 0.5, 0.6197], ["Cu", "1b", 0.5, 0.5, 0], ["Ge", "1c", 0.5, 0.5, 0.5], ["Ge", "1d", 0, 0, 0.5], ["Ge", "2g", 0, 0.5, 0.8809]], "relaxed_in": "r²SCAN", "starting_structure": "a calculated one from the Alexandria database"}, "values": {"mean_charges_e": {"Ba": 1.28, "Pt": -1.04, "Cu": -0.05, "Ge": 0.15}, "charges_of_unlike_sites_e": {"Pt1": -0.93, "Pt2": -1.09, "Ge1": 0.31, "Ge2": 0.31, "Ge3": -0.01}, "mean_basin_volumes_Å3": {"Ba": 23.6, "Pt": 24.3, "Cu": 15.8, "Ge": 17.7}}, "ground_state": {"method": "r²SCAN", "program": "our DFT code", "energy_above_hull_meV_per_atom": 55, "magnetic_order": "none"}, "run_times": {"this_property": ["Our DFT code, r²SCAN single point with Bader charges (10 atoms, 432 k-points): 43 s on 4 vCPUs (AMD EPYC)."]}}